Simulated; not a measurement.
{"series": "The residual resistivity of nitrides with Mo on sites of the other element, about 3 for each 100 of all the crystal's sites", "what_changes": "the host", "about": "These values are gathered from the members' own records, and the series may have further members that aren't given here. A pair of members is compared in the methods that have both. The methods disagree on it if two put it in opposite orders, each by more than any stated margin, and it's otherwise too close to tell if one is within that margin. Signs are counted likewise. A percentage is null where the mean size is within the margin. Agreement between methods doesn't show that they're right.", "quantities": [{"quantity": "the residual resistivity, in µΩ·cm", "methods_and_checks": ["The Kubo–Greenwood formula on plane-wave DFT in VASP, with our own extrapolation from an added scattering rate η to none, in three random supercells of about 200 sites, with their atoms at rest after relaxations by a learned potential and then PBEsol. The cells' scatter leaves a value unsure by several per cent or more, in all the methods alike, so close members' order is unsure. We didn't calculate whether a crystal would hold so much disorder. We compared about 680 of our results with about 3 defects for each 100 sites, in PBEsol, with the dilute limit by another method and program, which they needn't match exactly. In hosts with ample carriers, about 530 defects with no spin gave a median of 0.99 times that limit, with four fifths between 0.78 and 1.22 times, and all between 0.3 and 2.5. Another 70 weak scatterers, whose limit is under 5 µΩ·cm, gave 0.8 to 2.3 times, and 34 that were run with spin 0.2 to 1.9. In semimetals and other hosts with few carriers, 46 gave 0.1 to 3.3 times. That leaves out the cases that we call unresolved and ten whose guests lay in another place, and no larger amount was compared. The functionals share these errors, so their spread is no bound on them. This method narrowly passed its lab check on crystals. r²SCAN (or PBEsol, for three with moments) was off by a factor of 1.32 on average, where our limit for passing is 1.35, against the measured residual resistivities of 21 crystals with 2 to 26% of vacancies or solutes. It gave 0.6 to 1.3 times the measured value, but 3.5 times for one nitride whose perfect crystal is unstable. It put in the right order all ten pairs that differ only in amount, and whose measured values differ by over 20%. None had interstitials or exchanged atoms, and none was of NiAl, TiN, Ru, Mo, Rh or Ir."], "members": [{"member": "HfN (rock salt), with 2.9 for each 100 of all its sites, which is 6% of its Hf sites", "r²SCAN": 27.4, "PBEsol": 26.1, "LDA": 26.0}, {"member": "Ta2N (anti-CdI2 type), with 3.0 for each 100 of all its sites, which is 5% of its Ta sites", "note": "In r²SCAN, PBEsol and LDA a higher range of η moves the value by over 20%.", "r²SCAN": 15.2, "PBEsol": 13.6, "LDA": 13.1}, {"member": "TiN (rock salt), with 2.9 for each 100 of all its sites, which is 6% of its Ti sites", "r²SCAN": 20.2, "PBEsol": 18.2, "LDA": 18.0}, {"member": "ZrN (rock salt), with 2.9 for each 100 of all its sites, which is 6% of its Zr sites", "r²SCAN": 27.2, "PBEsol": 25.6, "LDA": 25.5}], "agreement": {"margin": 2.0, "all methods": {"on_each_member's_sign": {"agree": 4, "disagree": 0}, "on_each_pair's_order": {"agree": 5, "disagree": 0, "too_close_to_tell": 1}}, "PBEsol against r²SCAN": {"on_each_member's_sign": {"agree": 4, "disagree": 0}, "on_each_pair's_order": {"agree": 5, "disagree": 0, "too_close_to_tell": 1}, "mean_difference": -1.62, "mean_absolute_difference_as_percent_of_the_mean_size": 7.2, "mean_absolute_difference_in_changes_between_members_as_percent_of_their_mean_size": 4.8}, "LDA against r²SCAN": {"on_each_member's_sign": {"agree": 4, "disagree": 0}, "on_each_pair's_order": {"agree": 5, "disagree": 0, "too_close_to_tell": 1}, "mean_difference": -1.85, "mean_absolute_difference_as_percent_of_the_mean_size": 8.2, "mean_absolute_difference_in_changes_between_members_as_percent_of_their_mean_size": 6.4}}}]}